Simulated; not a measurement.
{"formula": "TiVP2", "space_group": "P-3m1", "property": "electric field gradients and quadrupole couplings", "method": {"name": "r²SCAN", "program": "dft", "known_error": "In our tests on 74 crystals, none a known magnet or with a U, 83 quadrupole couplings lay typically 10% from the measured ones, but small ones can be far off, and in four salts with nearly degenerate d orbitals Fe's Mössbauer splittings were mostly 1.6 to 3 times too large."}, "notes": ["The gradients are for atoms at rest. Vzz is the tensor's principal value of largest size. A coupling is the size of eQVzz/h, for the isotope's tabulated quadrupole moment Q (Stone, IAEA, INDC(NDS)-0833, 2021).", "The gradients are those of the magnetic state, whose order, uneven filling of the orbitals or slight distortion can give a site a gradient or an asymmetry that the structure's symmetry forbids. Where it makes a site's atoms differ, the largest is given. An NQR line leaves out the hyperfine field of that order, which would split it.", "The remaining notes are on the crystal's structure and ground state.", "r²SCAN can give a metal moments that are too large, or that the real one lacks, and can choose the wrong order."], "caution": "Some of these results are doubtful; see the notes after them.", "values": {"sites": {"Ti": {"Vzz_1e21_V_per_m2": -4.15, "asymmetry": 0.08, "isotope": "49Ti", "quadrupole_coupling_size_MHz": 24.8, "highest_NQR_line_MHz": 5.3}, "V": {"Vzz_1e21_V_per_m2": -3.05, "asymmetry": 0.25, "Vzz_axis": "at 59° to its shortest bond (to P)", "isotope": "51V", "quadrupole_coupling_size_MHz": 3.83, "highest_NQR_line_MHz": 0.816}, "P": {"Vzz_1e21_V_per_m2": 0.2, "asymmetry": 0.84}}}, "structure": {"cell": {"a": 3.41, "c": 6.005}, "sites": [["Ti", "1a", 0, 0, 0], ["V", "1b", 0, 0, 0.5], ["P", "2d", "1/3", "2/3", 0.2548]], "relaxed_in": "r²SCAN", "starting_structure": "a calculated one from the Alexandria database"}, "ground_state": {"method": "r²SCAN", "program": "dft", "energy_above_hull_meV_per_atom": 46, "magnetic_order": "antiferromagnetic"}, "notes_on_the_results": {"notes": ["By Löwdin's projections, V's d orbitals hold 3.93 electrons, and dxy + dx²−y² − (dxz + dyz)/2 − dz² is −0.03, with z along the axis of Vzz. These counts move charge from anions to cations, so they compare only between sites with like neighbours, and to about 0.03 electron. A positive imbalance makes Vzz more positive, but uneven p orbitals, which aren't counted, often outweigh it.", "At Ti and P, a coarser mesh of k-points may change the gradient by up to a quarter, or by 0.04 × 10²¹ V/m² where it is small.", "Where the asymmetry is near 1, Vzz's sign and axis say little.", "The remaining notes are on the crystal's structure and ground state.", "In its magnetic order, a distortion strains the crystal by up to 0.2%, which is averaged out in the structure that is given."]}, "run_times": {"this_property": ["r²SCAN single point with electric field gradients, 2 runs (8 atoms, spin-polarised): 40 s (1,536 k-points) and 86 s (3,456 k-points) on 16 vCPUs (AMD EPYC).", "r²SCAN single point (8 atoms, 800 k-points, spin-polarised): 29 s on 16 vCPUs (AMD EPYC).", "Together these used 41 vCPU-minutes."]}}